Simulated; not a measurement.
{"material": "amorphous Zn₇₅Hf₂₅ oxide", "family": "amorphous oxide semiconductors", "design": {"base": "Zn", "second": "Hf", "second_percent": 25, "third": null, "third_percent": 0, "fourth": null, "fourth_percent": 0}, "nominal_atomic_percent": {"Hf": 11.11, "O": 55.56, "Zn": 33.33}, "method": "One cell of this glass, which learned potentials quenched from the melt and DFT then relaxed. One cell's values scatter about the glass's. Springs kept the hot anions from pairing. So fast a quench leaves more disorder than a real glass has, and the composition may really crystallise or unmix. VASP then calculated the cells in r²SCAN+rVV10 at one k-point, without spin. A cell counts as relaxed if no force is over 0.15 eV/Å. A learned potential proposes how the ions follow a strain or a field, and directions in which it slides are pinned. That can leave one cell's modulus a fifth too high. The moduli are Voigt's averages, an upper bound. Neighbours are counted within 1.32 times the cation's usual distance to its three nearest anions, and their means are over the cations. The mean bond length averages each kind of bond's median. The formation energy is from the elements' crystals and molecules, whose runs had their own cutoff and k-meshes, with no correction. The electrons' responses are plain r²SCAN's. ε∞ is from our DFT code, by perturbation theory on a 3×3×3 mesh, with the cells as VASP had relaxed them. The ions' part of κ is VASP's, with Born charges from a finite field at one k-point. The spectrum is VASP's, of independent electrons on a 3×3×3 mesh, with the empty bands raised by HSE06's shift. Tauc's line is fitted where α is 30,000 to 200,000 per cm, and no gap is given where it ends well below the cells' lowest transitions. The index is at 633 nm, from our DFT code's ε∞, with that spectrum's dispersion.", "check_against_measurements": {"summary": "Against measurements on dense films and bulk glasses of oxides and oxynitrides, this method's mean error, and its root-mean-square error in a change, were: density 1% low and 5% (45 cases); Young's modulus 18% low and 21% (29 cases); index 1% high and 3% (34 cases); dielectric constant κ 3% low and 37% (76 cases); Tauc gap 13% low and 23% (31 cases, and 1 with no value). Over amorphous materials of all sorts, they were 1% high and 2% for 50 bond lengths, and 1% high and 13% for 53 coordination numbers. No formation energy or thermal conductivity was compared. Those cases had ε∞ from VASP's finite field at one k-point, so the index and κ with our DFT code's ε∞ haven't been compared with measurements.", "properties": {"density": {"bar": "met", "least_change_taken_as_resolved": "12%"}, "Young's modulus": {"bar": "missed, with an error in a change of 21% (23% among films), against a bar of 11% and 64% for predicting no change", "least_change_taken_as_resolved": "26%"}, "refractive index": {"bar": "missed, with an error in a change of 4.1% among films, against a bar of 3.5% and 19% for predicting no change", "least_change_taken_as_resolved": "7%"}, "dielectric constant κ": {"bar": "missed, with an error in a change of 37% (45% among films), against a bar of 15% and 90% for predicting no change", "least_change_taken_as_resolved": "57%"}, "mean bond length": {"bar": "missed, with an error in a change of 2.7% among films, against a bar of 2% and 22% for predicting no change", "least_change_taken_as_resolved": "4%"}, "mean coordination number": {"bar": "missed, with an error in a change of 13% (15% among films), against a bar of 10% and 69% for predicting no change", "least_change_taken_as_resolved": "17%"}}}, "atoms_in_the_cell": {"Hf": 11, "O": 55, "Zn": 33}, "density_g_per_cm3": 6.935, "youngs_modulus_gpa": 111.752, "mean_coordination": 4.841, "mean_bond_length_angstrom": 2.032, "formation_energy_ev_per_atom": -2.259, "static_dielectric_constant": 16.334, "refractive_index": 2.071, "bulk_modulus_gpa": 125.579, "shear_modulus_gpa": 41.338, "electronic_dielectric_constant": 4.143, "hse06_gap_between_levels_at_gamma_ev": 3.292, "failures": [], "structure_from_the_learned_potential": {"cubic_cell_side_angstrom": 10.644, "positions_angstrom": {"Hf": [[3.951, 4.909, 1.659], [5.078, 4.377, 4.627], [2.984, 10.207, 3.052], [10.575, 5.356, 3.741], [2.463, 4.35, 6.597], [10.368, 7.791, 10.493], [4.433, 4.338, 9.345], [9.056, 0.104, 2.498], [7.203, 8.628, 6.636], [1.319, 0.365, 0.22], [6.327, 7.112, 10.005]], "O": [[3.574, 5.605, 7.992], [5.529, 5.6, 2.907], [9.402, 8.936, 1.426], [2.789, 8.834, 4.478], [0.431, 7.294, 4.232], [8.026, 1.753, 9.121], [3.698, 3.616, 3.177], [1.693, 7.162, 10.437], [2.994, 3.191, 8.412], [0.642, 9.903, 6.438], [8.47, 6.837, 10.221], [1.794, 1.039, 4.135], [2.72, 6.329, 2.395], [5.647, 2.824, 8.4], [8.451, 5.838, 3.235], [6.561, 4.863, 5.907], [0.955, 5.108, 7.794], [3.16, 8.25, 7.676], [0.867, 1.697, 9.327], [4.314, 8.921, 2.096], [1.506, 5.026, 4.943], [1.621, 9.435, 1.684], [6.241, 8.289, 4.819], [10.351, 4.002, 10.465], [5.442, 8.931, 9.914], [3.928, 5.922, 5.387], [0.286, 9.627, 9.877], [8.861, 4.456, 7.954], [7.876, 3.715, 0.832], [4.951, 3.388, 0.478], [9.11, 2.005, 3.115], [9.455, 4.405, 5.129], [3.124, 0.315, 9.797], [10.009, 9.955, 4.002], [2.634, 4.413, 0.137], [1.246, 2.607, 6.455], [6.182, 7.504, 7.833], [5.879, 0.963, 0.849], [8.544, 9.636, 7.679], [6.396, 0.028, 6.463], [10.601, 7.512, 8.444], [0.619, 3.934, 2.479], [4.577, 0.654, 3.827], [7.138, 10.499, 2.932], [2.621, 1.252, 1.625], [6.672, 7.789, 1.365], [4.634, 6.22, 0.122], [6.57, 3.116, 3.732], [10.473, 6.574, 1.64], [3.487, 0.459, 6.882], [8.775, 7.36, 6.115], [9.165, 1.746, 6.093], [10.182, 1.097, 0.968], [6.364, 5.188, 9.221], [4.088, 3.158, 5.876]], "Zn": [[9.769, 6.096, 7.539], [6.013, 10.219, 4.546], [5.637, 7.616, 3.058], [6.968, 4.13, 7.653], [3.914, 9.456, 8.954], [5.909, 9.673, 1.046], [1.054, 5.267, 0.889], [0.204, 0.915, 5.341], [6.729, 2.429, 10.376], [8.309, 2.769, 4.657], [8.424, 7.21, 1.853], [3.336, 1.543, 5.202], [7.18, 4.549, 2.386], [10.224, 8.578, 5.421], [7.992, 5.844, 5.152], [5.162, 1.359, 7.323], [9.706, 2.045, 9.756], [2.177, 1.458, 7.921], [3.104, 7.729, 1.021], [0.318, 8.427, 2.695], [4.092, 1.573, 0.357], [10.116, 3.413, 6.783], [8.079, 0.863, 7.433], [1.301, 3.762, 9.338], [8.602, 4.836, 9.957], [1.956, 6.835, 8.516], [10.399, 9.463, 8.055], [4.536, 6.947, 6.939], [2.523, 6.838, 4.302], [6.034, 1.587, 2.683], [9.687, 3.056, 1.568], [1.991, 2.638, 2.931], [2.531, 9.432, 6.285]]}}, "structure_relaxed_by_dft": {"cubic_cell_side_angstrom": 10.619, "positions_angstrom": {"Hf": [[3.942, 4.881, 1.667], [5.078, 4.356, 4.622], [2.978, 10.172, 3.027], [10.545, 5.357, 3.725], [2.468, 4.338, 6.569], [10.338, 7.77, 10.468], [4.41, 4.329, 9.331], [9.022, 0.101, 2.478], [7.179, 8.623, 6.63], [1.322, 0.374, 0.215], [6.312, 7.103, 9.995]], "O": [[3.565, 5.592, 7.976], [5.51, 5.575, 2.907], [9.37, 8.934, 1.39], [2.782, 8.8, 4.457], [0.415, 7.282, 4.242], [8.006, 1.749, 9.099], [3.685, 3.593, 3.194], [1.676, 7.098, 10.421], [2.997, 3.171, 8.39], [0.644, 9.897, 6.425], [8.45, 6.829, 10.181], [1.765, 1.011, 4.1], [2.677, 6.286, 2.382], [5.636, 2.825, 8.4], [8.422, 5.821, 3.236], [6.541, 4.854, 5.911], [0.952, 5.074, 7.76], [3.153, 8.227, 7.66], [0.857, 1.696, 9.29], [4.305, 8.882, 2.079], [1.506, 5.018, 4.931], [1.611, 9.414, 1.662], [6.224, 8.264, 4.819], [10.335, 4.009, 10.444], [5.46, 8.937, 9.887], [3.919, 5.889, 5.38], [0.31, 9.595, 9.857], [8.849, 4.44, 7.942], [7.864, 3.695, 0.83], [4.952, 3.39, 0.496], [9.094, 1.991, 3.119], [9.437, 4.411, 5.128], [3.111, 0.331, 9.739], [9.965, 9.921, 3.989], [2.638, 4.372, 0.141], [1.267, 2.589, 6.416], [6.169, 7.488, 7.83], [5.865, 0.966, 0.837], [8.524, 9.615, 7.677], [6.38, 0.044, 6.443], [10.584, 7.497, 8.415], [0.615, 3.929, 2.473], [4.555, 0.654, 3.807], [7.101, 10.461, 2.906], [2.627, 1.245, 1.615], [6.657, 7.747, 1.373], [4.603, 6.221, 0.134], [6.556, 3.101, 3.737], [10.431, 6.572, 1.658], [3.488, 0.445, 6.848], [8.741, 7.352, 6.12], [9.146, 1.751, 6.088], [10.162, 1.1, 0.961], [6.35, 5.18, 9.224], [4.109, 3.123, 5.886]], "Zn": [[9.743, 6.084, 7.509], [5.994, 10.205, 4.537], [5.626, 7.595, 3.065], [6.96, 4.123, 7.651], [3.944, 9.453, 8.904], [5.917, 9.654, 1.063], [1.067, 5.274, 0.89], [0.192, 0.922, 5.319], [6.702, 2.421, 10.339], [8.295, 2.773, 4.655], [8.416, 7.2, 1.862], [3.294, 1.54, 5.175], [7.167, 4.533, 2.374], [10.189, 8.567, 5.426], [7.963, 5.846, 5.147], [5.129, 1.407, 7.265], [9.678, 2.055, 9.734], [2.185, 1.429, 7.907], [3.122, 7.677, 0.991], [0.313, 8.418, 2.697], [4.086, 1.574, 0.329], [10.113, 3.409, 6.771], [8.047, 0.866, 7.417], [1.299, 3.748, 9.313], [8.577, 4.824, 9.934], [1.945, 6.824, 8.485], [10.383, 9.468, 8.045], [4.538, 6.93, 6.921], [2.509, 6.813, 4.292], [5.997, 1.591, 2.67], [9.673, 3.051, 1.567], [1.972, 2.628, 2.925], [2.528, 9.403, 6.262]]}}, "run_times": ["melt and quench on the learned potential PET-MAD-S 1.6, 3 runs (99 atoms): 2,186 to 2,380 s each on 16 vCPUs (AMD EPYC, Intel Xeon).", "r²SCAN response to a field in our DFT code, 4 runs (99 atoms): 30 to 34 s each on one H100."]}